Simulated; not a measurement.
{"conductor": "Rh (fcc)", "space_group": "Fm-3m (225)", "shape": "a free-standing (100) film", "atoms_in_the_bare_cut's_repeat": "Rh6", "cover_on_the_upper_face": "N", "nominal_thickness_nm_at_r²SCAN's_lattice": 1.14, "series": ["The (100) films of Rh (fcc), with N on the upper face", "Covers on the 1.14 nm (100) film of Rh (fcc)"], "about": "The ballistic conductance counts the channels that are open along the current, with the atoms at rest. It's the most that this perfect periodic structure could pass, with ideal contacts, and isn't a resistivity: a real line conducts far less once it's longer than a mean free path, and roughness can scatter its surface's states most.", "method": "Plane-wave PAW DFT in VASP, in r²SCAN, PBEsol and RPBE, at 450 eV, with the datasets N and Rh_pv, about 13 Å of vacuum and no dipole correction. The structure is r²SCAN's, and in PBEsol and RPBE it's scaled evenly to that method's own bulk volume, without being relaxed again. The self-consistent run, which gives the work function, has a Gaussian smearing of 0.06 eV, and k-points that span 60 Å or more. In its fixed potential we took the bands and their slopes at 702 k-points in r²SCAN, on a mesh that is 3 times as fine near the Fermi level. Our own script then continued each level linearly across its cell of that mesh, found the chemical potential at 300 K, and averaged the number of open channels over the electrons' energies. The bulk's values are calculated likewise, along the same direction. The nominal thickness is that of a layer that holds the conductor's atoms at the bulk's mean volume for an atom. The adsorption energy is over the bare film and half of a molecule of N2, at 0 K and with no zero-point energy, so a negative one binds. 1 fΩ m² is 10⁻¹⁵ Ω m², and one quantum is 77.5 µS.", "structure_found_by": "It's a flat cut through the crystal. It keeps r²SCAN's bulk lattice along its plane, in the shortest repeat. PBEsol relaxed all its atoms, both as cut and from a shaken start with no symmetry. The shaken one ended no lower, to within 4 meV, so r²SCAN then relaxed the other. Longer repeats and other packings weren't searched, so it needn't be the lowest form, and a real film might reconstruct or break up. One N atom in each 2 of those repeats was then set on the upper face at 6 places in turn, and the whole film was shaken and relaxed in PBEsol. Those ended up to 0.00 eV apart, and r²SCAN relaxed the lowest, in any symmetry that it nearly had and that cost it no energy. Other coverages, other orders and starts beneath the face weren't tried. The cover has one atom in every 2 repeats of the bare film, or 6.9 per nm². It's perfectly ordered, so it changes the bands but scatters nothing. Its atoms lie 3.8 Å apart, in rows that are 3.8 Å apart and run at 45° to [011] and 0° to [001]. r²SCAN's relaxation has 0.1 eV of smearing, and k-points that span 40 Å or more. With those it also tried a start with parallel moments and one with mixed signs. No moment of 0.1 μB stayed that lowers the cell by 3 meV, so the final runs start with no spin.", "tests": "Our sums gave free electrons' exact conductance within 1% in one, two and three dimensions, but they can miscount at a node or a small gap, usually upwards, unless the mesh there is very fine. Several metals' bulk conductances are within about 1% of those that a second code, our DFT code, gave by another method, and CoSi's and CuAl2's within 3%. A finer mesh moved most tested bulks' by at most about 1%. In seven films, of Cu, Ru, Mo, NiAl, MoP, CoSi and NbAs, a cutoff of 600 eV, 5 Å more vacuum, denser k-points or a finer mesh for the bands moved r²SCAN's conductance by at most 1.1%, its excess energy by 0.4% and its work function by 0.03 eV (0.7%). ", "lab_check": "The conductance hasn't been checked against measurements. The work functions missed our check, on 24 clean faces of ten elements, in films of 1.5 nm or more, against Derry, Kern and Worth's recommended values (as arXiv:1902.07811 quotes them). On average r²SCAN's were 0.28 eV (5.9%) off, PBEsol's 0.20 eV (4.2%) and RPBE's 0.41 eV (8.7%), mostly too low, where our mark was 5%. Their changes between faces were 38 to 43% off, against a mark of 35%, though about 89% had the right sign.", "results": {"r²SCAN": {"ballistic_conductance_along": {"[011]": {"in_quanta_of_2e2_over_h_per_nm_of_width": 20.9, "per_area_of_the_cross_section_per_fOhm_m2": 1.42, "the_bulk's_per_fOhm_m2": 2.31, "over_the_bulk's": 0.612, "over_the_bare_film's": 0.781, "quanta_with_the_chemical_potential_shifted_by_eV": {"-0.2": 19.1, "-0.1": 19.4, "+0.1": 20.2, "+0.2": 19.3}, "conductivity_over_the_bulk's_if_all_states_had_one_lifetime": 0.366}, "[001]": {"in_quanta_of_2e2_over_h_per_nm_of_width": 22.5, "per_area_of_the_cross_section_per_fOhm_m2": 1.53, "the_bulk's_per_fOhm_m2": 2.38, "over_the_bulk's": 0.643, "over_the_bare_film's": 0.805, "quanta_with_the_chemical_potential_shifted_by_eV": {"-0.2": 20.1, "-0.1": 20.7, "+0.1": 21.7, "+0.2": 20.7}, "conductivity_over_the_bulk's_if_all_states_had_one_lifetime": 0.366}}, "density_of_states_at_the_chemical_potential_per_eV_and_atom_of_the_conductor": 1.64, "the_bulk's_density_of_states": 1.23, "mean_of_the_two_faces'_work_functions_eV": 5.24, "adsorption_energy_eV_per_atom": -0.56}, "PBEsol": {"lengths_scaled_by": 0.9935, "ballistic_conductance_along": {"[011]": {"in_quanta_of_2e2_over_h_per_nm_of_width": 20.9, "per_area_of_the_cross_section_per_fOhm_m2": 1.42, "the_bulk's_per_fOhm_m2": 2.33, "over_the_bulk's": 0.612, "over_the_bare_film's": 0.779, "quanta_with_the_chemical_potential_shifted_by_eV": {"-0.2": 19.6, "-0.1": 19.5, "+0.1": 20.4, "+0.2": 19.8}, "conductivity_over_the_bulk's_if_all_states_had_one_lifetime": 0.362}, "[001]": {"in_quanta_of_2e2_over_h_per_nm_of_width": 22.4, "per_area_of_the_cross_section_per_fOhm_m2": 1.53, "the_bulk's_per_fOhm_m2": 2.39, "over_the_bulk's": 0.64, "over_the_bare_film's": 0.8, "quanta_with_the_chemical_potential_shifted_by_eV": {"-0.2": 20.7, "-0.1": 20.8, "+0.1": 22.1, "+0.2": 21.3}, "conductivity_over_the_bulk's_if_all_states_had_one_lifetime": 0.362}}, "density_of_states_at_the_chemical_potential_per_eV_and_atom_of_the_conductor": 1.64, "the_bulk's_density_of_states": 1.24, "mean_of_the_two_faces'_work_functions_eV": 5.31, "adsorption_energy_eV_per_atom": -0.81}, "RPBE": {"lengths_scaled_by": 1.0128, "ballistic_conductance_along": {"[011]": {"in_quanta_of_2e2_over_h_per_nm_of_width": 20.5, "per_area_of_the_cross_section_per_fOhm_m2": 1.38, "the_bulk's_per_fOhm_m2": 2.26, "over_the_bulk's": 0.609, "over_the_bare_film's": 0.779, "quanta_with_the_chemical_potential_shifted_by_eV": {"-0.2": 19.2, "-0.1": 19.2, "+0.1": 20.0, "+0.2": 18.8}, "conductivity_over_the_bulk's_if_all_states_had_one_lifetime": 0.359}, "[001]": {"in_quanta_of_2e2_over_h_per_nm_of_width": 22.1, "per_area_of_the_cross_section_per_fOhm_m2": 1.48, "the_bulk's_per_fOhm_m2": 2.33, "over_the_bulk's": 0.637, "over_the_bare_film's": 0.801, "quanta_with_the_chemical_potential_shifted_by_eV": {"-0.2": 20.2, "-0.1": 20.4, "+0.1": 21.6, "+0.2": 20.2}, "conductivity_over_the_bulk's_if_all_states_had_one_lifetime": 0.359}}, "density_of_states_at_the_chemical_potential_per_eV_and_atom_of_the_conductor": 1.82, "the_bulk's_density_of_states": 1.38, "mean_of_the_two_faces'_work_functions_eV": 5.05, "adsorption_energy_eV_per_atom": -0.11}}, "agreement_on_the_conductance_per_area": {"[011]": {"range_across_methods_as_percent_of_their_mean": 3, "it_is": "below the bulk's in every method"}, "[001]": {"range_across_methods_as_percent_of_their_mean": 3, "it_is": "below the bulk's in every method"}}, "inside_the_film": {"about": "In r²SCAN. The shares of the conductance along [011] weigh each state by its projections on the atoms' spheres, which favour d orbitals.", "layers": 6, "spacings_of_the_top_layers_in_the_bulk_and_here_A": [[1.902, 2.018], [1.902, 1.858], [1.902, 1.92]], "the_cover": {"atoms_per_nm2": 6.9, "height_over_the_conductor's_highest_atom_A": 0.65, "bonds_within_1.25_times_its_shortest_A": {"Rh": [2.01, 2.01, 2.01, 2.01]}, "percent_of_the_conductance": 1.2}, "percent_of_the_conductance_by_layer_from_the_top": [["Rh2", 13.2], ["Rh2", 18.9], ["Rh2", 16.9], ["Rh2", 13.9], ["Rh2", 17.2], ["Rh2", 18.6]]}, "structure_in_r²SCAN": {"repeat_A": [[2.6902, 2.6902, 0.0], [-2.6902, 2.6902, 0.0]], "currents'_directions": {"[011]": [1.0, 0.0, 0.0], "[001]": [0.707, 0.707, 0.0]}, "atoms_A": [["Rh", 1.342, 1.345, 7.538], ["Rh", -0.004, 0.0, 9.36], ["Rh", 1.342, 1.345, 11.269], ["Rh", -0.004, 0.0, 13.19], ["Rh", 1.342, 1.345, 15.061], ["Rh", -0.004, 0.0, 17.066], ["Rh", 1.342, 4.036, 7.544], ["Rh", -0.004, 2.691, 9.36], ["Rh", 1.342, 4.036, 11.27], ["Rh", -0.004, 2.691, 13.19], ["Rh", 1.342, 4.036, 15.033], ["Rh", -0.004, 2.691, 17.066], ["N", 1.342, 1.345, 17.717]]}, "run_times": ["r²SCAN relaxation of a bulk crystal, in VASP, 2 runs (1 atoms): 15 to 30 s each on 16 vCPUs (AMD EPYC).", "r²SCAN bands of a bulk crystal, in VASP (1 atoms): 231 s on 16 vCPUs (Intel Xeon).", "PBEsol relaxation of a bulk crystal, in VASP, 2 runs (1 atoms): 5 to 12 s each on 16 vCPUs (AMD EPYC).", "PBEsol bands of a bulk crystal, in VASP (1 atoms): 99 s on 16 vCPUs (AMD EPYC).", "RPBE relaxation of a bulk crystal, in VASP, 2 runs (1 atoms): 14 to 16 s each on 16 vCPUs (AMD EPYC).", "RPBE bands of a bulk crystal, in VASP (1 atoms): 103 s on 16 vCPUs (AMD EPYC).", "PBEsol relaxation of a film, in VASP, 9 runs (6 to 13 atoms): 72 to 3,160 s each on 16 vCPUs (AMD EPYC, Intel Xeon).", "r²SCAN relaxation of a film, in VASP, 2 runs (6 to 13 atoms): 317 to 798 s each on 16 vCPUs (Intel Xeon).", "r²SCAN single point of a film, in VASP, 5 runs (6 to 13 atoms): 130 to 1,741 s each on 16 vCPUs (AMD EPYC, Intel Xeon).", "r²SCAN bands of a film, in VASP, 2 runs (6 to 13 atoms): 3,033 to 6,597 s each on 16 vCPUs (AMD EPYC).", "r²SCAN single point of a bulk crystal, in VASP (1 atoms): 55 s on 16 vCPUs (AMD EPYC).", "PBEsol bands of a film, in VASP, 2 runs (6 to 13 atoms): 948 to 3,047 s each on 16 vCPUs (AMD EPYC).", "PBEsol single point of a bulk crystal, in VASP (1 atoms): 31 s on 16 vCPUs (AMD EPYC).", "RPBE bands of a film, in VASP, 2 runs (6 to 13 atoms): 751 to 3,214 s each on 16 vCPUs (AMD EPYC).", "RPBE single point of a bulk crystal, in VASP (1 atoms): 21 s on 16 vCPUs (AMD EPYC).", "PBEsol relaxation of a film, in VASP, which ended unfinished, 2 runs (13 atoms): 2,864 to 3,090 s each on 16 vCPUs (AMD EPYC).", "r²SCAN relaxation of a molecule, in VASP, 2 runs (2 atoms): 21 to 35 s each on 16 vCPUs (AMD EPYC).", "r²SCAN single point of a molecule, in VASP (2 atoms): 20 s on 16 vCPUs (AMD EPYC).", "PBEsol single point of a film, in VASP (6 atoms): 73 s on 16 vCPUs (AMD EPYC).", "PBEsol relaxation of a molecule, in VASP, 2 runs (2 atoms): 8 to 25 s each on 16 vCPUs (AMD EPYC, Intel Xeon).", "PBEsol single point of a molecule, in VASP (2 atoms): 11 s on 16 vCPUs (AMD EPYC).", "RPBE single point of a film, in VASP (6 atoms): 78 s on 16 vCPUs (AMD EPYC).", "RPBE relaxation of a molecule, in VASP, 2 runs (2 atoms): 7 to 18 s each on 16 vCPUs (AMD EPYC, Intel Xeon).", "RPBE single point of a molecule, in VASP (2 atoms): 19 s on 16 vCPUs (AMD EPYC)."]}